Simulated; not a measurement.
{"formula": "Dy3NSe3", "space_group": "Pnma", "property": "effective masses", "method": {"name": "r²SCAN without spin–orbit coupling or phonons, as the bare bands' conductivity masses, averaged over each edge's carriers at 300 K", "program": "Our DFT code and BoltzTraP2 26.3.1", "known_error": "We have no test with 4f electrons in the core, and in our tests against HSE06 with spin–orbit coupling, r²SCAN's mean masses were 8% off for the electrons of 12 semiconductors and 13% off for the holes of nine, which were mostly too light."}, "notes": ["A carrier's mass is the harmonic mean over directions.", "The distance to the next band is the least at one k-point, among the states within 0.1 eV of the edge.", "Real 4f levels, which are left out, can lie within the gap, and then take the place of a band edge.", "The remaining notes are on the crystal's structure and ground state.", "A real form can lie above another if it is made at high pressure or temperature. DFT can also misrank two forms, as r²SCAN puts rutile above anatase, and hcp Co above bcc.", "Dy is calculated as trivalent, with its 4f electrons held in the core, so their moment and levels are left out. Its PAW file is pslibrary's, regenerated with an added f projector that was set by agreement with VASP.", "The gap in r²SCAN is typically 20 to 30% too narrow, by our tests."], "caution": "The crystal's structure or ground state is in some doubt; see the notes after the results.", "structure": {"cell": {"a": 12.515, "b": 3.93, "c": 13.151}, "sites": [["Dy", "4c", 0.0449, 0.25, 0.1496], ["Dy", "4c", 0.0602, 0.25, 0.6337], ["Dy", "4c", 0.2008, 0.25, 0.8566], ["N", "4c", 0.0336, 0.25, 0.7967], ["Se", "4c", 0.0981, 0.25, 0.3988], ["Se", "4c", 0.2777, 0.25, 0.1868], ["Se", "4c", 0.3711, 0.25, 0.4927]], "relaxed_in": "r²SCAN", "starting_structure": "a calculated one from the Materials Project"}, "values": {"electron_mass_mₑ": 0.48, "electron_masses_by_direction_mₑ": {"along b": 0.22, "along c": 1.0, "along a": 1.5}, "electron_density_of_states_mass_mₑ": 0.67, "effective_density_of_conduction_states_at_300_K_per_cm3": 1.4e+19, "conduction_bottom_at": "Γ", "distance_to_the_next_conduction_band_eV": 0.19, "hole_mass_mₑ": 0.94, "hole_masses_by_direction_mₑ": {"along c": 0.59, "along a": 1.1, "along b": 1.6}, "hole_density_of_states_mass_mₑ": 2.2, "effective_density_of_valence_states_at_300_K_per_cm3": 8.4e+19, "valence_top_at": "Γ", "distance_to_the_next_valence_band_eV": 0.0}, "ground_state": {"method": "r²SCAN", "program": "our DFT code", "energy_above_hull_meV_per_atom": 12, "magnetic_order_without_4f_moments": "none"}, "notes_on_the_results": {"notes": ["Two bands meet at the valence top, to within 5 meV.", "The remaining notes are on the crystal's structure and ground state.", "The crystal lies 12 meV per atom above another structure of this formula, one built by analogy with a form of Ho₃NSe₃, in space group C2/c."]}, "run_times": {"this_property": ["Our DFT code, r²SCAN single point with band energies, 6 runs (28 atoms, 20 k-points): from 19 s (bands at 28 k-points) to 1.8 min (bands at 320 k-points) on 16 vCPUs, summing to 6.2 min.", "BoltzTraP2, band interpolation and Boltzmann transport (28 atoms, 10 bands, 582 irreducible k-points): 15 s on 4 vCPUs (AMD EPYC).", "Together these used 1.7 vCPU-hours."]}}